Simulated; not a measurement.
{"formula": "LiIn", "space_group": "Fd-3m", "property": "relaxed structure and ground state", "method": {"name": "r²SCAN0", "program": "dft", "in_general": "The crystal is relaxed with density functional theory in a plane-wave PAW code, using r²SCAN0, a hybrid of r²SCAN with a quarter of exact exchange, with spin. DFT starts from a learned potential's guess (PET-MAD or PET-OMat) where that lies near the starting structure, and from the starting structure too where the guess goes far. A few collinear magnetic orders are tried wherever a moment survives, and the relaxation keeps the starting symmetry unless such an order lowers it. All this is at 0 K, for perfectly ordered crystals, without zero-point energy, spin–orbit coupling, a Hubbard U or long-range dispersion forces. Here r²SCAN relaxes each crystal first and searches its magnetic orders. r²SCAN0 then relaxes it again on a coarser k-mesh, and its energy is corrected to the usual mesh by the change that r²SCAN shows between the two. In HSE06, where we tested it, that leaves an error of about 2 meV per atom in an insulator, and up to 20 in a metal. Where both functionals give a crystal no moments and a gap of over 0.15 eV, and r²SCAN shows that the coarser mesh displaces its structure, that is corrected in the same way."}, "notes": ["r²SCAN0 began from r²SCAN's result, and ran on a coarser k-mesh. Its energy is corrected to the usual mesh by the change that r²SCAN shows between the two, which in a metal leaves it uncertain by 5 to 20 meV per atom."], "structure": {"origin_choice": 2, "cell": {"a": 6.776}, "sites": [["Li", "8a", 0.125, 0.125, 0.125], ["In", "8b", 0.375, 0.375, 0.375]], "relaxed_in": "r²SCAN0", "starting_structure": "a measured one from the Crystallography Open Database", "before_relaxation": {"space_group": "Fd-3m", "origin_choice": 2, "cell": {"a": 6.786}, "sites": [["Li", "8a", 0.125, 0.125, 0.125], ["In", "8b", 0.375, 0.375, 0.375]]}}, "values": {"volume_Å3_per_atom": 19.44, "density_g_per_cm3": 5.2, "formation_energy_eV_per_atom": -0.421, "band_gap_eV": 0.0, "magnetic_order": "none"}, "measured": ["Measured at an unlisted temperature: a = 6.786 Å (Zeitschrift für Physikalische Chemie, Abteilung B: Chemie der Elementarprozesse, Aufbau der Materie 20, 245, 1933; COD 1539527). Cells that old were often given in kX units, and so may be 0.2% too short. The relaxed volume is 0.4% smaller."], "notes_on_the_results": {"notes": ["Relaxed LiIn: space group Fd-3m, 4 atoms in the primitive cell, 19.44 Å³ per atom, 5.20 g/cm³", "Neighbours: Li has 10 In (4 at 2.93 and 6 at 3.39 Å) and 4 Li at 2.93 Å. In has 10 Li (4 at 2.93 and 6 at 3.39 Å) and 4 In at 2.93 Å.", "Formation energy: −0.421 eV per atom, from bcc Li (space group Im-3m) and tetragonal In (space group I4/mmm).", "Magnetism: no moments.", "r²SCAN had relaxed the crystal to 19.88 Å³ per atom.", "Band gap (r²SCAN0): none, so it is a metal."]}, "run_times": {"this_calculation": ["r²SCAN single point, 5 runs (4 atoms): from 2 s (7×7×7 k-mesh) to 5 s (14×14×14 k-mesh) on 4 vCPUs (Intel Xeon), summing to 18 s.", "r²SCAN relaxation, 2 runs (4 atoms, 4 steps): 7 s (8×8×8 k-mesh) and 20 s (14×14×14 k-mesh) on 4 vCPUs (Intel Xeon).", "r²SCAN0 relaxation (4 atoms, 7×7×7 k-mesh, 4 steps): 56 s on 16 vCPUs (AMD EPYC).", "Together these used 18 vCPU-minutes."]}}